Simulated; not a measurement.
{"formula": "HfNbZn4", "space_group": "F-43m", "property": "a calculation that gave no result", "of": {"calculation": "magnetocrystalline anisotropy", "settings": {"functional": "r2SCAN", "self-consistent": false}}, "method": {"name": "magnetocrystalline anisotropy, for the crystal as relaxed in r²SCAN", "program": "dft"}, "notes": ["The remaining notes are on the crystal's structure and ground state.", "r²SCAN can give a metal moments that are too large, or that the real one lacks, and can choose the wrong order."], "caution": "The crystal's structure or ground state is in some doubt; see the notes after the results.", "structure": {"cell": {"a": 7.184}, "sites": [["Hf", "4a", 0, 0, 0], ["Nb", "4c", 0.25, 0.25, 0.25], ["Zn", "16e", 0.6246, 0.6246, 0.6246]], "relaxed_in": "r²SCAN", "starting_structure": "a calculated one from the Alexandria database"}, "ground_state": {"method": "r²SCAN", "program": "dft", "energy_above_hull_meV_per_atom": 13, "magnetic_order": "antiferromagnetic"}, "notes_on_the_results": {"notes": ["The anisotropy is not settled, since the spins' response to spin–orbit coupling could not be solved.", "The remaining notes are on the crystal's structure and ground state.", "In its magnetic order, a distortion strains the crystal by up to 0.9% and shifts atoms by up to 0.02 Å, which is averaged out in the structure that is given."]}, "run_times": {"this_calculation": ["r²SCAN single point with force-theorem magnetic anisotropy, stopped by an error (12 atoms, 256 k-points, spin-polarised): 50 s on 16 vCPUs (AMD EPYC)."]}}